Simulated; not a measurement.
{"material": "amorphous In₂O₃", "defect": "Se in place of O", "method": "These results are calculated by density functional theory, in the hybrid HSE06 unless a key names another functional. The film is modelled by 6 periodic cells, with no surface, which were chosen from 8 for a low energy and a wide gap. First the learned potential PET-MAD-S 1.6 quenched them from the melt at about 60 K/ps, with springs to keep hot anions from pairing. r²SCAN then aged each by keeping whichever of over 100 local disturbances lowered it, and r²SCAN+rVV10 relaxed it to zero stress. Plain r²SCAN then relaxed its atoms once more. Each site is a random O atom of a cell. The film only relaxes about the defect, and isn't melted or annealed with it, so an impurity that was there during growth may be bonded otherwise. Our plane-wave PAW DFT code relaxed each charge at fixed volume and spin, first in r²SCAN (500 eV) from distorted starts and from the neighbouring charges' structures, and then in HSE06 (450 eV) from the best of those, at the k-point (¼, ¼, ¼), with Γ too for the band edges. Spin–orbit coupling and zero-point motion are left out. Charged cells have Kumagai and Oba's correction, and vertical levels that of Gake et al., both in our own code, with the film's dielectric constants from perturbation theory in r²SCAN, at Γ in one to three of its cells.", "known_error": "In our tests, mostly on vacancies, H and main-group guests in oxides and nitrides, a site's thermodynamic level in HSE06 moved by 0.05 eV in VASP at the same structures (root mean square), by 0.2 in a cell four times as large, and by 0.2 with 60% more starts, which moved a mean of six sites by 0.1. Most hardly moved, and a few by 1 eV or more. Those starts moved HSE06's vertical levels by 0.4 eV, and formation energies in both HSE06 and r²SCAN by 0.2, apart from two sites in Si₃N₄. Where we compared them, HSE06's gaps of such cells lay from about 1.5 eV under measured ones (SiO₂ and AlN) to about 1 over (Nb₂O₅), so whether a level near an edge is in a real film's gap isn't settled.", "check_against_measurements": "In HSE06, eleven vertical levels in amorphous oxides were 0.9 eV from measured absorption, photoemission and detrapping energies (root mean square), which misses our bar of 0.6, though an absorption also has the attraction that these leave out. The error in a change was 1.2 eV, against 2.1 for predicting none. HSE06's thermodynamic levels in two silicate glasses failed against redox potentials in melts: under 80% of pairs were in order, and changes were worse than predicting none. A melt compensates each charge and these cells don't, and the errors follow the defect's charge, by about 1 eV for each unit.", "definitions": "A level is the Fermi level at which two relaxed charges are equal in energy, whatever barrier lies between them. A vertical level keeps the atoms of its first charge, and has no attraction between electron and hole. Each method's edges are its own highest filled and lowest empty levels of the same cell with nothing added. They can be tail states, and they and the film's own traps can lie on the miscoordinated atoms that a fast quench leaves. U is the level at which a charge gains an electron less that at which it loses one. It is given only at sites where every carrier is on or beside the defect, so its mean needn't be the difference of the mean levels. A carrier counts as spread if under about half of it lies in a sphere of 15 atoms' volume. So small a cell can't hold a shallow, hydrogen-like state. A state with no unpaired electron is spin-restricted. Each method has its own state of each charge, which is the lowest that it found, except that one with a spread carrier has to be 0.7 eV lower to count, and one with a carrier trapped elsewhere 0.5 eV. Charges that weren't tried can be lower, as the film itself can trap further carriers. A bond is any contact within 0.45 Å of the covalent radii's sum that no third atom bridges at over 80°. Formation energies have the Fermi level at the method's own valence edge, and exchange atoms with trigonal Se and O₂ molecules. They leave out what the glass itself gained, where undoing the defect shows a gain. An atom's spin or share is that in its Voronoi cell.", "charges_tried": ["+2", "+1", "0", "−1"], "site": "1 of 6", "place_angstrom": [9.4, 1.28, 2.34], "bonds_of_the_O_that_was_there_in_r2scan": "In at 2.10, In at 2.17, In at 2.18, In at 2.37 Å", "the_host_cells_atoms_by_number_of_bonds_in_r2scan": {"In": {"5": 13, "6": 28, "7": 1}, "O": {"3": 12, "4": 51}}, "structure_before_relaxing_made_from_the_r2scan_host": {"lattice_angstrom": [[11.032, 0.12, -0.12], [0.121, 11.403, -0.137], [-0.122, -0.139, 10.785]], "positions_angstrom": {"In1": [1.84, 6.7, 9.29], "In2": [9.65, 4.87, 6.31], "In3": [7.88, 2.33, 7.94], "In4": [6.54, 10.0, 7.52], "In5": [6.27, 4.1, 5.9], "In6": [9.14, 10.82, 5.7], "In7": [10.49, 5.0, 2.98], "In8": [1.48, 9.78, 8.03], "In9": [4.71, 3.44, 9.56], "In10": [9.07, 2.32, 4.21], "In11": [7.63, 8.54, 10.56], "In12": [1.3, 7.07, 5.53], "In13": [3.9, 9.38, 10.35], "In14": [7.4, 5.58, 8.67], "In15": [5.98, 8.79, 2.44], "In16": [9.4, 11.39, 9.0], "In17": [10.43, 6.89, 0.0], "In18": [6.09, 0.4, -0.04], "In19": [8.51, 10.86, 2.52], "In20": [4.2, 5.75, 4.13], "In21": [5.63, 0.68, 4.68], "In22": [3.38, 11.33, 2.55], "In23": [8.11, 2.72, 0.98], "In24": [0.84, 10.87, 4.02], "In25": [10.73, 3.53, 9.24], "In26": [0.56, 1.65, 6.93], "In27": [2.47, 4.25, 6.71], "In28": [9.64, 7.98, 3.02], "In29": [0.61, 9.61, 0.47], "In30": [5.18, 3.11, 2.17], "In31": [4.46, 6.92, 7.6], "In32": [0.08, 1.75, 1.26], "In33": [7.37, 5.61, 2.56], "In34": [3.83, 9.44, 5.34], "In35": [2.07, 2.82, 3.87], "In36": [2.38, 7.63, 2.38], "In37": [2.73, 0.99, 10.05], "In38": [7.23, 7.51, 5.22], "In39": [3.84, 1.33, 7.13], "In40": [9.63, 8.28, 7.76], "In41": [2.28, 4.39, 0.65], "In42": [5.04, 6.34, 0.45], "O43": [11.32, 8.32, 9.04], "O44": [1.25, 2.34, 10.48], "O45": [8.19, 3.18, 5.94], "O46": [7.68, 1.35, 9.94], "O47": [2.03, 0.44, 7.96], "O48": [2.35, 4.81, 4.66], "O49": [10.49, 6.82, 6.45], "O50": [4.59, 5.3, 6.25], "O51": [3.22, 8.25, 8.75], "O52": [1.77, 9.74, 2.3], "O53": [2.76, 11.08, 4.61], "O54": [3.21, 3.07, 8.21], "O55": [5.43, 2.2, 6.05], "O56": [7.74, 0.29, 7.35], "O57": [4.25, 8.27, 1.21], "O58": [3.17, 7.62, 4.33], "O59": [4.07, -0.02, 0.77], "O60": [2.27, 2.23, 5.83], "O61": [5.77, 9.8, 9.49], "O62": [5.76, 6.7, 9.25], "O63": [0.51, 6.91, 3.53], "O64": [2.31, 6.27, 7.27], "O65": [6.32, 3.76, 8.32], "O66": [4.71, 1.2, 9.24], "O67": [3.56, 5.47, -0.8], "O68": [9.75, 8.83, 0.98], "O69": [7.11, 10.25, 1.09], "O70": [8.75, 7.01, 9.4], "O71": [9.45, 6.16, 1.63], "O72": [8.15, 9.0, 6.35], "O73": [1.39, 7.55, 0.58], "O74": [6.29, 4.51, 0.84], "O75": [9.89, 3.36, 0.29], "O76": [3.86, 2.96, 0.55], "O77": [7.71, 0.51, 4.41], "O78": [5.44, 8.33, 6.4], "O79": [8.49, 3.82, 2.78], "O80": [10.48, 10.32, 7.35], "O81": [6.51, 1.6, 1.68], "O82": [0.45, 3.77, 7.38], "O83": [7.8, 9.0, 3.48], "O84": [1.85, 9.01, 6.16], "O85": [5.81, 4.33, 3.77], "O86": [10.61, 3.81, 4.65], "O87": [10.48, 0.92, 5.24], "O88": [7.49, 5.86, 6.55], "O89": [0.61, 5.17, 10.15], "O90": [10.02, 1.73, 8.23], "O91": [4.06, 1.83, 3.42], "O92": [5.01, 10.98, 6.34], "O93": [8.71, 6.36, 4.12], "O94": [8.34, 9.6, 8.96], "O95": [6.86, 7.3, 1.11], "O96": [2.03, 10.34, 10.03], "O97": [5.9, 6.99, 3.65], "O98": [10.11, 9.96, 3.85], "O99": [1.35, 1.07, 2.79], "O100": [1.04, 3.75, 2.24], "O101": [5.05, 10.3, 3.54], "O102": [3.52, 5.69, 2.01], "O103": [8.98, 4.29, 8.34], "O104": [10.66, 11.5, -0.05], "Se105": [9.4, 1.28, 2.34]}}, "gap_in_hse06_ev": 2.2, "gap_in_r2scan_ev": 1.18, "levels": [{"charges": "+2/+1", "above_valence_edge_in_hse06_ev": 2.25, "below_conduction_edge_in_hse06_ev": -0.06, "above_valence_edge_in_r2scan_ev": 1.26, "notes_on_hse06": ["Here it lies above the conduction edge, so charge +1 is at best metastable."]}, {"charges": "+1/0", "above_valence_edge_in_hse06_ev": 1.58, "below_conduction_edge_in_hse06_ev": 0.62, "above_valence_edge_in_r2scan_ev": 0.86}, {"charges": "0/−1", "above_valence_edge_in_hse06_ev": null, "below_conduction_edge_in_hse06_ev": null, "notes_on_hse06": ["Here there is no value, as a carrier is spread over the cell at charge −1."]}, {"charges": "+2/0", "above_valence_edge_in_hse06_ev": 1.91, "below_conduction_edge_in_hse06_ev": 0.28, "above_valence_edge_in_r2scan_ev": 1.06}], "vertical_levels": [{"from_charge": "+1", "to_charge": "+2", "above_valence_edge_in_hse06_ev": 0.29, "below_conduction_edge_in_hse06_ev": 1.91}, {"from_charge": "+1", "to_charge": "0", "above_valence_edge_in_hse06_ev": 2.85, "below_conduction_edge_in_hse06_ev": -0.65, "notes_on_hse06": ["Here it lies within the conduction band."]}, {"from_charge": "0", "to_charge": "+1", "above_valence_edge_in_hse06_ev": 0.43, "below_conduction_edge_in_hse06_ev": 1.77}], "u_by_charge_in_hse06_ev": {"+1": -0.67}, "states_in_hse06": [{"charge": "+2", "unpaired_electrons": 0, "carriers": "on or beside the defect", "lowest_of_the_charges_tried_at_fermi_levels": "below 1.91 eV", "formation_energy_in_r2scan_ev": 1.4, "correction_included_in_hse06_ev": 0.73, "bonds_of_the_added_Se": "O at 1.80, In at 2.62, In at 2.63, In at 2.97 Å", "new_bonds_between_anions": ["O104–Se105 at 1.80 Å"], "unpaired_electrons_tried_in_either_method": [0, 2], "starts": {"HSE06": 1, "r²SCAN": 15}, "largest_force_ev_per_angstrom": 0.028, "relaxed_positions_of_atoms_that_moved_over_0.15_angstrom": {"In7": [10.77, 5.2, 3.18], "In10": [9.02, 2.41, 4.35], "In11": [7.8, 8.38, 10.66], "In12": [1.2, 7.3, 5.59], "In15": [5.97, 8.63, 2.45], "In16": [9.26, 11.33, 8.86], "In17": [10.44, 6.61, 0.09], "In18": [6.0, 0.38, -0.28], "In19": [7.44, 11.1, 2.45], "In21": [5.61, 0.79, 4.83], "In22": [3.52, 11.32, 2.48], "In23": [8.01, 2.83, 0.72], "In24": [0.86, 10.81, 3.83], "In28": [9.64, 8.16, 3.09], "In29": [0.65, 9.34, 0.38], "In32": [0.27, 2.18, 1.43], "In33": [7.54, 5.47, 2.57], "In35": [2.34, 2.76, 3.85], "In41": [2.39, 4.5, 0.66], "O48": [2.47, 4.69, 4.6], "O53": [2.83, 10.89, 4.38], "O55": [5.38, 2.29, 6.17], "O61": [5.45, 10.04, 9.16], "O66": [4.59, 1.33, 9.23], "O68": [9.83, 8.54, 0.98], "O69": [6.79, 10.02, 0.81], "O71": [9.53, 5.78, 1.66], "O73": [1.41, 7.32, 0.61], "O74": [6.48, 4.41, 0.84], "O75": [9.89, 3.23, 0.18], "O76": [3.93, 3.08, 0.61], "O77": [7.71, 0.67, 4.39], "O79": [8.41, 3.43, 2.7], "O81": [6.55, 1.47, 1.53], "O83": [7.82, 9.19, 3.38], "O84": [1.96, 9.07, 6.3], "O86": [10.47, 3.93, 4.7], "O87": [10.45, 0.92, 5.07], "O91": [4.22, 1.82, 3.42], "O95": [6.93, 7.14, 1.19], "O98": [10.48, 9.6, 4.36], "O99": [1.51, 1.14, 2.76], "O100": [1.17, 3.87, 2.29], "O101": [5.4, 10.57, 3.29], "O104": [10.41, 11.19, -0.04], "Se105": [9.76, 0.22, 1.76]}}, {"charge": "+1", "unpaired_electrons": 1, "carriers": "on or beside the defect", "formation_energy_in_r2scan_ev": 2.67, "correction_included_in_hse06_ev": 0.27, "bonds_of_the_added_Se": "In at 2.54, In at 2.59, In at 2.79 Å", "atoms_with_most_spin": [{"atom": "Se105", "spin": 0.43}, {"atom": "O104", "spin": 0.39, "from_the_added_atom_angstrom": 2.4, "bonds": "In at 2.12, In at 2.13, In at 2.43 Å"}], "unpaired_electrons_tried_in_either_method": [1], "starts": {"HSE06": 1, "r²SCAN": 12}, "largest_force_ev_per_angstrom": 0.005, "relaxed_positions_of_atoms_that_moved_over_0.15_angstrom": {"In7": [10.75, 5.11, 3.11], "In11": [7.8, 8.42, 10.69], "In12": [1.15, 7.33, 5.58], "In15": [5.95, 8.61, 2.46], "In17": [10.45, 6.69, 0.09], "In18": [6.03, 0.39, -0.24], "In19": [7.43, 11.08, 2.53], "In21": [5.55, 0.79, 4.85], "In23": [8.02, 2.84, 0.75], "In24": [0.81, 10.8, 3.85], "In28": [9.64, 8.11, 3.1], "In32": [0.27, 1.97, 1.26], "In33": [7.5, 5.49, 2.59], "In35": [2.28, 2.72, 3.82], "O48": [2.45, 4.66, 4.56], "O51": [3.25, 8.12, 8.84], "O53": [2.79, 10.91, 4.42], "O54": [3.15, 3.18, 8.12], "O55": [5.36, 2.29, 6.19], "O61": [5.52, 10.02, 9.21], "O66": [4.6, 1.31, 9.22], "O68": [9.82, 8.62, 1.0], "O69": [6.78, 10.02, 0.87], "O71": [9.52, 5.9, 1.68], "O74": [6.46, 4.41, 0.84], "O77": [7.63, 0.65, 4.49], "O79": [8.39, 3.51, 2.72], "O81": [6.57, 1.46, 1.57], "O84": [1.98, 9.05, 6.33], "O86": [10.47, 3.89, 4.67], "O95": [6.91, 7.15, 1.18], "O98": [10.49, 9.51, 4.44], "O99": [1.53, 1.1, 2.7], "O101": [5.35, 10.5, 3.35], "O104": [10.76, 11.48, -0.17], "Se105": [9.71, 0.3, 2.11]}}, {"charge": "0", "unpaired_electrons": 0, "lowest_of_the_charges_tried_at_fermi_levels": "above 1.91 eV", "formation_energy_in_r2scan_ev": 3.53, "bonds_of_the_added_Se": "In at 2.50, In at 2.55, In at 2.68, In at 2.72 Å", "unpaired_electrons_tried_in_either_method": [0], "starts": {"HSE06": 1, "r²SCAN": 8}, "largest_force_ev_per_angstrom": 0.038, "relaxed_positions_of_atoms_that_moved_over_0.15_angstrom": {"In7": [10.65, 5.02, 3.03], "In11": [7.81, 8.46, 10.72], "In12": [1.12, 7.34, 5.57], "In15": [5.94, 8.61, 2.46], "In18": [6.05, 0.41, -0.2], "In19": [7.47, 11.06, 2.59], "In21": [5.5, 0.78, 4.86], "In23": [8.05, 2.85, 0.81], "In24": [0.78, 10.81, 3.87], "In27": [2.38, 4.29, 6.59], "In32": [0.26, 1.81, 1.11], "In35": [2.23, 2.7, 3.79], "O44": [1.38, 2.41, 10.39], "O48": [2.48, 4.62, 4.53], "O51": [3.3, 8.08, 8.85], "O53": [2.76, 10.91, 4.44], "O54": [3.17, 3.2, 8.1], "O55": [5.36, 2.29, 6.2], "O61": [5.58, 10.01, 9.25], "O68": [9.84, 8.7, 1.0], "O69": [6.8, 10.05, 0.92], "O74": [6.45, 4.42, 0.87], "O77": [7.57, 0.6, 4.58], "O79": [8.49, 3.64, 2.73], "O81": [6.59, 1.49, 1.63], "O84": [1.99, 9.03, 6.37], "O96": [2.16, 10.24, 10.01], "O98": [10.5, 9.47, 4.45], "O99": [1.56, 1.07, 2.64], "O101": [5.31, 10.46, 3.39], "O104": [10.96, 11.53, -0.38], "Se105": [9.66, 0.53, 2.37]}}, {"charge": "−1", "unpaired_electrons": 1, "carriers": "some spread over the cell", "bonds_of_the_added_Se": "In at 2.50, In at 2.55, In at 2.69, In at 2.72 Å", "atoms_with_most_spin": [{"atom": "In42", "spin": 0.02, "from_the_added_atom_angstrom": 7.5, "bonds": "O at 2.11, O at 2.14, O at 2.19, O at 2.24, O at 2.25, O at 2.36 Å"}], "unpaired_electrons_tried_in_either_method": [1], "starts": {"HSE06": 3, "r²SCAN": 11}, "largest_force_ev_per_angstrom": 0.008, "relaxed_positions_of_atoms_that_moved_over_0.15_angstrom": {"In7": [10.66, 5.03, 3.03], "In11": [7.81, 8.46, 10.71], "In12": [1.12, 7.34, 5.57], "In15": [5.93, 8.61, 2.47], "In17": [10.47, 6.77, 0.08], "In18": [6.05, 0.41, -0.2], "In19": [7.46, 11.06, 2.59], "In21": [5.5, 0.79, 4.85], "In23": [8.04, 2.86, 0.8], "In24": [0.78, 10.81, 3.87], "In27": [2.38, 4.29, 6.59], "In32": [0.25, 1.8, 1.11], "In35": [2.22, 2.7, 3.79], "O44": [1.37, 2.41, 10.39], "O48": [2.47, 4.63, 4.53], "O51": [3.29, 8.09, 8.84], "O53": [2.76, 10.92, 4.45], "O54": [3.17, 3.2, 8.11], "O55": [5.36, 2.29, 6.2], "O61": [5.58, 10.01, 9.24], "O68": [9.83, 8.7, 1.0], "O69": [6.79, 10.05, 0.92], "O71": [9.5, 6.03, 1.68], "O74": [6.44, 4.42, 0.86], "O77": [7.57, 0.6, 4.58], "O79": [8.46, 3.63, 2.73], "O84": [1.99, 9.04, 6.36], "O96": [2.16, 10.25, 10.02], "O98": [10.5, 9.46, 4.46], "O99": [1.55, 1.07, 2.63], "O101": [5.31, 10.45, 3.4], "O104": [10.95, 11.53, -0.38], "Se105": [9.66, 0.52, 2.37]}}]}